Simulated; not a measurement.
{"formula": "MgS", "space_group": "F-43m", "property": "large polarons", "method": {"name": "r²SCAN, by Fröhlich's model and Feynman's solution of it, from the band masses, the Born charges and the vibrations at Γ", "program": "dft", "known_error": "In our tests on six simple semiconductors and halides, the electrons' coupling lay within 20% of the value that follows from measurements in five (listed by Devreese, arXiv:cond-mat/0004497) and was half of it in CuCl (whose measured phonon we took from memory), and holes, edges of d or f bands and compounds of Pb, Bi or Po weren't tested."}, "notes": ["Masses are in electron masses, at the polar phonons' energy from each band edge, and α is the Fröhlich coupling. The model leaves out short-range forces, which can trap a carrier whatever its α.", "The remaining notes are on the crystal's structure and ground state.", "The gap in r²SCAN is typically 20 to 30% too narrow, by our tests."], "values": {"electron_frohlich_coupling": 0.89, "electron_polaron_binding_meV": 48, "electron_polaron_mass_m_e": 0.33, "hole_frohlich_coupling": 2.29, "hole_polaron_binding_meV": 127, "hole_polaron_mass_m_e": 3.0, "mean_longitudinal_polar_phonon_meV": 54}, "structure": {"cell": {"a": 5.663}, "sites": [["Mg", "4a", 0, 0, 0], ["S", "4c", 0.25, 0.25, 0.25]], "relaxed_in": "r²SCAN", "starting_structure": "a calculated one from the Open Quantum Materials Database"}, "ground_state": {"method": "r²SCAN", "program": "dft", "energy_above_hull_meV_per_atom": 31, "magnetic_order": "none"}, "notes_on_the_results": {"notes": ["ε∞ is 3.76 and ε₀ is 6.25, and 1/ε∞ − 1/ε₀, as a mean over directions, is 0.106. The longitudinal polar modes that screen most lie at about 54 meV.", "Electrons, at Γ: the conductivity mass is 0.28, and α uses ⟨√m⟩² = 0.28. Summed over the polar modes, α is 0.89, and with a mean phonon of 54 meV the length √(ħ/2mω) is 16.0 Å. The polaron is bound by 48.3 meV, and its mass is 0.33.", "Holes, at Γ: the conductivity mass is 1.8, and α uses ⟨√m⟩² = 1.8, over 3 bands. Summed over the polar modes, α is 2.29, and with a mean phonon of 54 meV the length √(ħ/2mω) is 6.2 Å. The polaron is bound by 127 meV, and its mass is 3.0. With the band's anisotropy, the coupling is taken to add to the polaron's mass as α = 2.61 would in a round band. The bands' mixing, which is left out, would make the polaron heavier. By direction and band, the masses run from about 0.28 to 9.4 or more, so one mass stands for them only roughly.", "The remaining notes are on the crystal's structure and ground state.", "The crystal lies 31 meV per atom above another structure of this formula, a measured one (COD 9008672) in space group Fm-3m."]}, "run_times": {"this_property": ["r²SCAN DFPT Γ-point phonons, permittivity and Born charges with their ground state (2 atoms, 6×6×6 k-mesh, 6×6×6 k-mesh for the field's response in a reduced basis): 32 s on 4 vCPUs (Intel Xeon).", "r²SCAN single point with band energies (2 atoms, 6×6×6 k-mesh, bands at 49 k-points): 2 s on 4 vCPUs (Intel Xeon).", "Together these used 2.3 vCPU-minutes."]}}